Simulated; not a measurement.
{"formula": "NaHF2", "space_group": "Pnnm", "property": "dielectric response", "method": {"name": "r²SCAN perturbation theory, at 0 K", "program": "dft"}, "notes": ["Any group that turns in the real crystal, and would add to the static permittivity, is held here in one orientation.", "The indices and the reflectance, at normal incidence, hold well below the gap and above the vibrations, and the polarisability is by Clausius and Mossotti's relation. A single permittivity is a mean over directions, and the single index and the reflectance follow from the mean electronic permittivity. The principal indices are listed lowest first, and the birefringence is their spread.", "Tensors have x along a and y in the plane of a and b, and a Born tensor is that of the atom at its site's listed position, with a row for each direction of the field.", "The listed frequencies are harmonic, at Γ and transverse, with each degenerate set given once. Stability away from Γ wasn't calculated.", "The remaining notes are on the crystal's structure and ground state.", "The gap of a halide in r²SCAN is typically 25 to 35% too narrow, by our tests."], "caution": "Some of these results are doubtful; see the notes after them.", "structure": {"cell": {"a": 4.689, "b": 5.495, "c": 3.378}, "sites": [["Na", "2a", 0, 0, 0], ["H", "2c", 0, 0.5, 0], ["F", "4g", 0.1989, 0.3819, 0]], "relaxed_in": "r²SCAN", "starting_structure": "a calculated one from the Materials Cloud three-dimensional crystals database, as copied in the data set Massive Atomic Diversity"}, "values": {"static_permittivity": 5.05, "electronic_permittivity": 1.74, "ionic_permittivity": 3.31, "refractive_index": 1.32, "principal_refractive_indices": [1.293, 1.32, 1.344], "birefringence": 0.051, "reflectance_below_the_gap": 0.019, "electronic_polarisability_Å3_per_formula_unit": 2.06, "static_permittivity_tensor": [[6.83, 0, 0], [0, 5.06, 0], [0, 0, 3.25]], "electronic_permittivity_tensor": [[1.81, 0, 0], [0, 1.74, 0], [0, 0, 1.67]], "born_charges_e": [{"site": "Na", "mean": 1.03, "tensor": [[1.03, -0.06, 0], [0.04, 1.03, 0], [0, 0, 1.02]]}, {"site": "H", "mean": 0.9, "tensor": [[1.45, -0.73, 0], [-0.74, 0.89, 0], [0, 0, 0.35]]}, {"site": "F", "mean": -0.96, "tensor": [[-1.24, 0.33, 0], [0.35, -0.96, 0], [0, 0, -0.69]]}], "infrared_active_frequencies_cm-1": [105, 147, 195, 200, 237, 263, 264, 1210, 1236, 1252, 1463, 1511], "permittivity_that_each_adds": [0.08, 0.01, 0.93, 0.48, 0.49, 0.26, 0.24, 0.04, 0.16, 0.11, 0.16, 0.34], "other_optical_frequencies_cm-1": [75, 158, 159, 200, 242, 251, 645, 656, 1199], "highest_polar_longitudinal_frequency_cm-1": 1966}, "measured": ["Measured on NaHF2 (R-3m): highest zone-centre phonon 1500 cm⁻¹ (A2u, HF2 asymmetric stretch, broad band, vibrational and neutron spectroscopy).", "Measured on NaHF2 (R-3m): refractive index 1.26 (at 589 nm, middle principal value).", "Measured on NaHF2 (R-3m): refractive index 1.33 (single crystal, at 589 nm, along c)."], "ground_state": {"method": "r²SCAN", "program": "dft", "energy_above_hull_meV_per_atom": 0, "magnetic_order": "none"}, "notes_on_the_results": {"notes": ["Of the 3.31 that the ions add to the mean permittivity, 0.93 comes from the vibration at 195 cm⁻¹ (kinetic energy 77% Na and 23% F), 0.49 from that at 237 cm⁻¹ (63% Na and 36% F) and 0.48 from that at 200 cm⁻¹ (73% Na and 27% F). The polar vibrations' mean frequency, weighted by what each adds and taken over inverse squares, is 246 cm⁻¹. That leaves out those under 195 cm⁻¹, which together add only 0.09.", "The lowest optical vibration's kinetic energy is 57% F and 41% Na, and the highest one's 97% H.", "A proton lies in a short hydrogen bond, which harmonic vibrations describe poorly.", "The structure's symmetry forbids piezoelectricity."], "on_the_method": {"known_error": "In our tests against measurements, in r²SCAN, electronic permittivities of main-group and closed-shell compounds were typically 4% too high (65 crystals), and static ones under 20 were 4% off (85, mostly measured at room temperature), but no tested crystal was molecular or hydrogen-bonded."}}, "run_times": {"this_property": ["r²SCAN DFPT Γ-point phonons, permittivity and Born charges with their ground state (8 atoms, 120 k-points, further k-points of its own for the field's response): 17 s on 16 vCPUs (Intel Xeon)."]}}